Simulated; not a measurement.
{"formula": "CuBr", "space_group": "F-43m", "property": "relaxed structure and ground state", "method": {"name": "PBE0", "program": "dft", "in_general": "The crystal is relaxed with density functional theory in a plane-wave PAW code, using PBE0, a hybrid functional with a quarter of exact exchange, with spin. DFT starts from a learned potential's guess (PET-MAD or PET-OMat) where that lies near the starting structure, and from the starting structure too where the guess goes far. A few collinear magnetic orders are tried wherever a moment survives, and the relaxation keeps the starting symmetry unless such an order lowers it. All this is at 0 K, for perfectly ordered crystals, without zero-point energy, spin–orbit coupling, a Hubbard U or long-range dispersion forces. Here r²SCAN relaxes each crystal first and searches its magnetic orders. PBE0 then relaxes it again on a coarser k-mesh, and its energy is corrected to the usual mesh by the change that r²SCAN shows between the two. In HSE06, where we tested it, that leaves an error of about 2 meV per atom in an insulator, and up to 20 in a metal. Where both functionals give a crystal no moments and a gap of over 0.15 eV, and r²SCAN shows that the coarser mesh displaces its structure, that is corrected in the same way."}, "structure": {"cell": {"a": 5.726}, "sites": [["Cu", "4a", 0, 0, 0], ["Br", "4c", 0.25, 0.25, 0.25]], "relaxed_in": "PBE0", "starting_structure": "a measured one from the Crystallography Open Database", "before_relaxation": {"space_group": "F-43m", "cell": {"a": 5.695}, "sites": [["Cu", "4a", 0, 0, 0], ["Br", "4c", 0.25, 0.25, 0.25]]}}, "values": {"volume_Å3_per_atom": 23.46, "density_g_per_cm3": 5.08, "formation_energy_eV_per_atom": -0.52, "band_gap_eV": 2.84, "least_direct_gap_eV": 2.84, "magnetic_order": "none"}, "measured": ["Measured at an unlisted temperature: a = 5.695 Å (Hull and Keen, Physical Review B, 1994; COD 9013929). The relaxed volume is 1.6% larger."], "notes_on_the_results": {"notes": ["Relaxed CuBr: space group F-43m, 2 atoms in the primitive cell, 23.46 Å³ per atom, 5.08 g/cm³", "Neighbours: Cu has 4 Br at 2.48 Å [CuBr₄ tetrahedron]. Br has 4 Cu at 2.48 Å.", "Formation energy: −0.520 eV per atom, from fcc Cu (space group Fm-3m) and solid Br₂ (space group Cmce).", "Magnetism: no moments. No lower state with moments came from a search in r²SCAN, or from a start with high spins in PBE0.", "r²SCAN had relaxed the crystal to 22.61 Å³ per atom.", "Band gap (PBE0): 2.84 eV, direct, at Γ. On this structure r²SCAN's gap is 0.84 eV, and direct."]}, "run_times": {"this_calculation": ["r²SCAN single point, 8 runs: from 1 s (2 atoms, 7×7×7 k-mesh, light settings) to 14 s (4 atoms, 256 k-points, spin-polarised, light settings) on 4 vCPUs (Intel Xeon), summing to 35 s.", "r²SCAN relaxation (2 atoms, 432 k-points, 4 steps): 5 s on 4 vCPUs (Intel Xeon).", "PBE0 single point, 5 runs (2 atoms): from 4 s (6×6×6 k-mesh) to 12 s (7×7×7 k-mesh) on 16 vCPUs (Intel Xeon), summing to 42 s.", "PBEsol+U single point (2 atoms, 4×4×4 k-mesh, spin-polarised): 2 s on 4 vCPUs (Intel Xeon).", "PBE0 relaxation (2 atoms, 6×6×6 k-mesh, 4 steps): 18 s on 16 vCPUs (Intel Xeon).", "r²SCAN single point with band energies, 2 runs (2 atoms, 8×8×8 k-mesh): 10 s (bands at 2 k-points) and 12 s (bands at 96 k-points) on 4 vCPUs (Intel Xeon).", "Together these used 20 vCPU-minutes."]}}